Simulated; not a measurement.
{"series": "Knocking atoms off a rearranged form of amorphous SiO₂ with OH, then modified (added HF: 4 in the cell, or 2.8 per nm²), along the normal", "what_changes": "the kicked atoms", "about": "These values are gathered from the members' own records, and the series may have further members that aren't given here. A pair of members is compared in the methods that have both. The methods disagree on it if two put it in opposite orders, each by more than any stated margin, and it's otherwise too close to tell if one is within that margin. Signs are counted likewise. A percentage is null where the mean size is within the margin. Agreement between methods doesn't show that they're right.", "quantities": [{"quantity": "the least kick that takes it off, in eV", "methods_and_checks": ["Molecular dynamics in r²SCAN in VASP, on few k-points, with each threshold found to within 3%. Where surfaces are compared, each has one site, chosen for its few bonds to the host, and beside a foreign atom if any is. It needn't be the easiest site. A group's atoms all get the same velocity, and the threshold for a recoil of just one of them could be quite different. A sample was searched again in other functionals. Three thresholds in r²SCAN were checked against electron-beam damage. A threshold's largest part is the energy to free an atom, which was checked by 24 elements' cohesive energies, without zero-point or spin–orbit terms. In r²SCAN those are a mean of 0.36 eV (6%) off, and the differences between elements 0.51 eV (25%), of which 94% have the right sign. The three thresholds meet the marks that were set beforehand, and those differences miss theirs, of 20%. Neither check has a surface of this sort, so it's unchecked."], "members": [{"member": "Si from atom 66, with 4 bonds to F and O", "note": "SiFO(OH) leaves. Its own record lists doubts.", "r²SCAN": 17.4}, {"member": "SiF₂ from atom 64, with 2 bonds to O", "note": "SiF₂O leaves.", "r²SCAN": 20.2}]}, {"quantity": "the frozen removal energy, in eV", "methods_and_checks": ["In VASP, on few k-points. The energy to take the kicked atoms far away with every atom frozen, theirs and the slab's, as single points on the r²SCAN structure. The slab and the free atoms are each neutral, and each the lowest that a few starting spins led to. The other methods start from r²SCAN's electronic states, and only rVV10 has long-range dispersion. Nothing relaxes, so it's more than a desorption energy. It can't be measured."], "members": [{"member": "Si from atom 66, with 4 bonds to F and O", "note": "Its own record lists doubts.", "r²SCAN": 21.79, "r²SCAN+rVV10": 21.91, "PBEsol": 22.03, "RPBE": 20.16, "HSE06": 21.72}, {"member": "SiF₂ from atom 64, with 2 bonds to O", "r²SCAN": 10.39, "r²SCAN+rVV10": 10.65, "PBEsol": 10.28, "RPBE": 8.86, "HSE06": 10.04}], "agreement": {"margin": 0.1, "all methods": {"on_each_member's_sign": {"agree": 2, "disagree": 0}, "on_each_pair's_order": {"agree": 1, "disagree": 0}}, "r²SCAN+rVV10 against r²SCAN": {"on_each_member's_sign": {"agree": 2, "disagree": 0}, "on_each_pair's_order": {"agree": 1, "disagree": 0}, "mean_difference": 0.19, "mean_absolute_difference_as_percent_of_the_mean_size": 1.2, "mean_absolute_difference_in_changes_between_members_as_percent_of_their_mean_size": 1.2}, "PBEsol against r²SCAN": {"on_each_member's_sign": {"agree": 2, "disagree": 0}, "on_each_pair's_order": {"agree": 1, "disagree": 0}, "mean_difference": 0.065, "mean_absolute_difference_as_percent_of_the_mean_size": 1.1, "mean_absolute_difference_in_changes_between_members_as_percent_of_their_mean_size": 3.1}, "RPBE against r²SCAN": {"on_each_member's_sign": {"agree": 2, "disagree": 0}, "on_each_pair's_order": {"agree": 1, "disagree": 0}, "mean_difference": -1.58, "mean_absolute_difference_as_percent_of_the_mean_size": 9.8, "mean_absolute_difference_in_changes_between_members_as_percent_of_their_mean_size": 0.9}, "HSE06 against r²SCAN": {"on_each_member's_sign": {"agree": 2, "disagree": 0}, "on_each_pair's_order": {"agree": 1, "disagree": 0}, "mean_difference": -0.21, "mean_absolute_difference_as_percent_of_the_mean_size": 1.3, "mean_absolute_difference_in_changes_between_members_as_percent_of_their_mean_size": 2.5}}}]}